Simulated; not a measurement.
{"title": "A matched pair for the selective deposition of HfO₂: HfCp(NMe₂)₃, with SiMe₂(nBu)(NMe₂) as the inhibitor, on W(110) and on Si₃N₄", "precursor": "HfCp(NMe₂)₃ [(cyclopentadienyl)tris(dimethylamido)hafnium]", "inhibitor": "SiMe₂(nBu)(NMe₂) [butyl(dimethylamino)dimethylsilane]", "co-reactant": "H₂O [water]", "series": ["Selective deposition: each precursor, after SiMe₂(nBu)(NMe₂) [butyl(dimethylamino)dimethylsilane], on two surfaces. The first is bare W(110), and the second is amorphous Si₃N₄ with 4.3 NH₂ and 4.3 NH per nm²", "Selective deposition: HfCp(NMe₂)₃ [(cyclopentadienyl)tris(dimethylamido)hafnium], after each inhibitor, on two surfaces. The first is bare W(110), and the second is amorphous Si₃N₄ with 4.3 NH₂ and 4.3 NH per nm²"], "method": "Plane-wave PAW DFT, on periodic slabs. Learned potentials quenched any glass and proposed the poses and paths, and r²SCAN+rVV10 refined the lowest, so it gives the structures, bond lengths and charges. The other functionals' energies are single points on those structures, with hybrids only where the slab has a gap. A lower pose or path may exist, and only a few sorts of first reaction were searched. On a layer those were up to three sorts at what is left of the surface, and one attack on the inhibitor.", "known_errors": "Such calculations failed our test of whether they predict a measured selectivity. A kinetic rule, which we fixed beforehand, turned their energies into a call of growth on one surface, on the other, or with no selectivity. It was right for 22 of 50 published cases (44%), where always saying “no selectivity” is right for 25. Of the 25 selective cases it got 6 and had 3 backwards, and it called 9 of the other 25 selective. Where all the functionals agreed it was right for 19 of 38. On 24 further cases it got 11, as does that same guess. This tests the slabs, the energies and that rule together, and says nothing of any one energy's accuracy. The simpler comparisons of rates that are given here weren't tested themselves, and neither they nor the methods' agreement should be read as a forecast of whether or where a film grows. Each surface is one small, ideal patch, which is taken to stay as it is. A rate is that of the most reactive site that was found, however scarce, so a face with few such sites can seem as reactive as one with many. Steps, grain boundaries, dirt, later reactions, the precursor's decomposition in the gas and the growth of nuclei are left out, so a ratio of first steps' rates isn't a film's selectivity. This method's transition states missed our check against measurements: r²SCAN+rVV10 put 18 of 19, mostly of small molecules on silicon and metals, lower against the gas than experiments do, and was off by 0.38 eV on average (76% of their mean size, or 3.7 decades in a rate at 250 °C), and rev-vdW-DF2 by 0.30 eV (59%). A second check judged r²SCAN+rVV10's mean errors by pass marks that we fixed beforehand. Its measurements are mostly of small molecules, and its desorptions mostly of weakly bound ones, near 200 K. The 55 free-energy barriers to desorption from metals were 22% off, mostly too high, which passes, but is no better than guessing one value for all (rev-vdW-DF2 was 30% off, mostly too low, and misses). Without Au and Ag r²SCAN+rVV10's error is 32%, which would miss. The 31 on bare oxides and graphite were 18% off, which passes (rev-vdW-DF2 was 29% off, and misses). The 20 prefactors of desorption were 1.5 decades off, mostly too high, which only just passes, but is no better than guessing one value for all. The 16 free-energy barriers to a first reaction on metals were 26% off, mostly too low, which misses (rev-vdW-DF2 was 26% off, mostly too low, and misses). The 14 free-energy barriers to a layer's decomposition on metals were 51% off, mostly too high, which misses, and is no better than guessing one value for all (rev-vdW-DF2 was 50% off, and misses). The worst was four times too high, in a perfect layer that left its fragments no free site, and 3 more layers gave no value. The 10 chances that a precursor reacts at a collision were 4.2 decades off, too high in 8, which misses, and is no better than guessing one value for all (rev-vdW-DF2 was 4.0 decades off, too high in 8, and misses). About half of those references are our estimates from the dose that saturates a face, whereas the calculation is for its best site. The 12 chances that H₂ or CH₄ reacts at a collision with a metal were 1.6 decades off, too high in 12, which passes (rev-vdW-DF2 was 1.0 decades off, too high in 10, and passes). The 43 full layers' densities were 27% off, which misses. On metals the outcome was right for 42 of 43 molecules that react on heating, and 18 of 27 that leave whole, which misses. Another 5 of its slowest cases hadn't ended. No rate was checked for a precursor of Mo, Ru or Hf, on a native oxide, or for any precursor on a layer. The Si₃N₄ slab isn't in its lowest form. The values here count from the slab as it was prepared, unless they say otherwise.", "definitions": "Energies are electronic ones, in eV, with no zero-point term. A binding energy, a top and a reaction energy count from the surface and the molecule apart, and are negative where they lie lower. A reaction's top is its highest saddle, or what stands in for one, and its products may lie higher still. Its barrier is that top above the whole molecule's bound state, as it's given. No barrier was searched between that state and the gas or a path's start, so the desorption barrier is taken as the binding's size. A reaction's values are those of the site where its path was followed, and its product may lie lower at another. A table of the fastest reaction's rates takes each method's own fastest at each temperature. But on a layer each reaction's way in from the gas was followed too, and gives the top where it's the harder step. A layer's loss counts from the intact layer, with any co-reactant apart. It's that of one of the better-held molecules, so a weaker one may go sooner, and the last ones later. A method that has no value for it is given r²SCAN+rVV10's in the fates. Those and the uptakes are a freshly dosed layer's, before any co-reactant. A star marks what is bound to the surface, and ·H a molecule or ligand that has taken up a hydrogen.", "rates": {"about": "Rates are by transition-state theory, from each named method's energies on r²SCAN+rVV10's structures, with a value for each temperature. The spread is the range of the methods' logarithms. rev-vdW-DF2 and optB88-vdW are close kin, so their agreement shows little. Gases are ideal, with their translation, rigid rotation, symmetry number and spin. Calculated vibrations are r²SCAN+rVV10's harmonic ones, of the whole molecule and of the surface's light atoms that it engages. A small imaginary one counts as real, and any under 50 cm⁻¹ is raised to that. Estimated vibrations come from a rule of ours, which turns a gas's rigid motions into soft vibrations and is fitted to calculated ones, so their prefactors are only typical ones. On 919 calculated states, most of them outside that fit, it misses the free energy's thermal part by 12% on average (about 13-fold in a rate at 280 °C), and by far more with bulky ligands, so it's shifted to match a like calculated state where there is one. For a bulky precursor that is bonded or reacting on an insulator's layer, that shift instead comes from fits of ours to how tightly its structure is held, made on about 4,000 calculated states. With each face left out in turn, they miss those states' thermal part by 5% on average (about threefold in a rate at 250 °C). They're less sure in the most crowded states, and at a top that is no saddle. On a conductor's layer the same fits are used, and are less sure, since they were made on insulators. They're corrected there by half of their mean miss on the clean face, for that precursor or else for others. Every site is taken to cover 0.2 nm², to match the calculated one, to ignore its neighbours and to trap each molecule that strikes it while it's empty. Desorption follows from that by detailed balance. “At once” marks a constant over kT/h, about 10¹³ s⁻¹, where this theory fails and no spread is given. A reaction's rate is how fast an unreacted site is converted for good, if that were its only reaction. A product can fall back until its by-product leaves, or until a further step uses it up, which is assumed to take a second. Only the time that a site spends unreacted is counted, so a rate can exceed that step's. A layer's group that leaves as a molecule counts as lost only once it's in the gas. An H atom that splits off an arriving molecule on a metal is assumed not to return. The rate includes the wait for a molecule, so it can't exceed the collisions, and methods that all reach that limit may still differ on the barrier. Tunnelling, other conformers and a weakly bound molecule's free gliding are left out, so the spread isn't the whole error. These are single steps on an ideal face, and not rates of growth.", "celsius": [150, 250, 350], "pressures_Pa": {"precursor": 10, "inhibitor": 100, "co-reactant": 100}}, "surfaces": {"W(110)": {"is": "bare W(110)", "work_function_eV": {"r²SCAN+rVV10": 4.99}}, "Si₃N₄": {"is": "amorphous Si₃N₄ with 4.3 NH₂ and 4.3 NH per nm²", "note": "This is one patch of 1.2 nm² of one glass, whose sites differ from each other and from other patches'. Its top has tetrahedra that share an edge, which may be unusually reactive.", "slab's_band_edges_from_the_vacuum_eV": {"r²SCAN+rVV10": {"highest_filled": -4.53, "lowest_empty": -0.76}, "HSE06-D3(BJ)": {"highest_filled": -5.15, "lowest_empty": -0.75}}}}, "precursor_on_the_clean_surfaces": {"W(110)": {"cell": "1.13 nm², 64 atoms before the gas, 3×3 k-points and 510 eV", "doubts": ["Some of these results are doubtful; see the notes after them."], "whole_molecule": {"held_by": "3 bonds between its Hf and the face's W, 7 bonds between its C and the face's W and 2 bonds between its N and the face's W", "shortest_distances_Å": {"its Hf to the face's W": 2.91, "its C to the face's W": 2.22, "its N to the face's W": 2.3}, "its_most_stretched_bond": "Hf–C, by 90%", "bader_charge_of_the_bound_molecule_e": -1.34, "binding_energy_eV": {"r²SCAN+rVV10": -4.46, "rev-vdW-DF2": -3.85, "optB88-vdW": -3.6, "spread": "0.86 eV (19%)"}, "vibrations": "calculated", "desorption": {"log10_prefactor_per_second_at_250_C": 22.3, "log10_rate_constant_per_second": {"r²SCAN+rVV10": [-31.5, -21.2, -14.2], "rev-vdW-DF2": [-24.2, -15.3, -9.3], "optB88-vdW": [-21.2, -12.9, -7.2], "spread": [10.3, 8.3, 7.0]}}}, "fastest_reaction_by_r²SCAN+rVV10_at_250_C": {"equation": "HfCp(NMe₂)₃ → C₁₁H₂₂HfN₃* + H*, by C–H scission", "doubts": ["Its top is the highest structure on the lowest way through all that DFT's search calculated, and may be no true saddle.", "Some of these results are doubtful; see the notes after them."], "sort": "scission of one of its C–H bonds", "lengths_at_its_top_Å": {"C–H, parting": 1.48}, "bader_charge_of_the_gas's_atoms_at_its_end_e": -2.16, "vibrations": "calculated", "log10_prefactor_per_second_at_250_C": 12.9, "notes_on_the_results": {"doubts": ["An approximate top stands in for its transition state, so its rate is rough.", "On its path the molecule comes near its periodic image, so the values include that contact."]}}, "other_reactions": [{"equation": "HfCp(NMe₂)₃ → Hf(C₅H₅)(NMe₂)₂* + NMe₂*", "doubts": ["Some of these results are doubtful; see the notes after them."], "notes_on_the_results": {"doubts": ["On its path the molecule comes near its periodic image, so the values include that contact.", "Its reaction energy is that of a lower form of the product, to which no way was calculated."]}}, {"equation": "HfCp(NMe₂)₃ → Hf(NMe₂)₃* + C₅H₅*", "no_result": "DFT followed it, but its top, its product or its rate was unsound, so its values are left out. As calculated it wasn't clearly faster than those that are given, though it might be."}], "notes_on_the_results": {"doubts": ["The bound molecule comes within 2.2 Å of its periodic image, so its energy includes that contact.", "The bound molecule has a bond far longer than in the gas (Hf–C, by 90%), so it's only loosely called whole. Its binding, and the barriers that count from it, are those of a molecule that has already opened or partly come apart."]}}, "Si₃N₄": {"cell": "1.16 nm², 105 atoms before the gas, 1×1 k-points and 510 eV", "doubts": ["Some of these results are doubtful; see the notes after them."], "whole_molecule": {"held_by": "1 hydrogen bond between its N and the face's H", "shortest_distances_Å": {"its N to the face's H": 2.15}, "bader_charge_of_the_bound_molecule_e": 0.0, "binding_energy_eV": {"r²SCAN+rVV10": -1.09, "rev-vdW-DF2": -0.96, "optB88-vdW": -1.28, "HSE06-D3(BJ)": -1.22, "ωB97M-V": -1.21, "spread": "0.32 eV (29%)"}, "vibrations": "calculated", "desorption": {"log10_prefactor_per_second_at_250_C": 19.2, "log10_rate_constant_per_second": {"r²SCAN+rVV10": [7.5, 9.8, 11.3], "rev-vdW-DF2": [9.1, 11.1, 12.3], "optB88-vdW": [5.3, 8.0, 9.8], "HSE06-D3(BJ)": [6.1, 8.6, 10.3], "ωB97M-V": [6.1, 8.6, 10.3], "spread": [3.8, 3.1, 2.5]}}}, "fastest_reaction_by_r²SCAN+rVV10_at_250_C": {"equation": "N–H* + HfCp(NMe₂)₃ → N–Hf(C₅H₅)(NMe₂)₂* + HNMe₂", "sort": "exchange of its NMe₂ with the face's N–H", "lengths_at_its_top_Å": {"N–H, parting": 1.25, "H–N, forming": 1.35, "Hf–N, forming": 2.56}, "reaction_energy_with_the_by_product_in_the_gas_eV": {"r²SCAN+rVV10": -0.83, "rev-vdW-DF2": -0.72, "optB88-vdW": -0.96, "HSE06-D3(BJ)": -1.06, "ωB97M-V": -1.0, "spread": "0.34 eV (41%)"}, "desorption_barrier_of_the_by_product_eV": {"r²SCAN+rVV10": 0.34, "rev-vdW-DF2": 0.2, "optB88-vdW": 0.33, "HSE06-D3(BJ)": 0.26, "ωB97M-V": 0.4, "spread": "0.20 eV (59%)"}, "vibrations": "calculated", "log10_prefactor_per_second_at_250_C": 11.1}, "other_reactions": [{"equation": "N–H* + HfCp(NMe₂)₃ → N–Hf(NMe₂)₃* + CpH", "doubts": ["Some of these results are doubtful; see the notes after them."], "r²SCAN+rVV10": {"reaction_energy_with_the_by_product_in_the_gas_eV": -0.12}, "notes_on_the_results": {"doubts": ["On its path the molecule comes near its periodic image, so the values include that contact."]}}, {"equation": "HfCp(NMe₂)₃ → HfC₁₁H₂₃N₃*, with new covalent bonds", "no_result": "DFT followed it, but its top, its product or its rate was unsound, so its values are left out. As calculated it wasn't clearly faster than those that are given, though it might be."}], "notes_on_the_results": {"doubts": ["The search for poses also met a reacted state at about -1.5 eV in r²SCAN+rVV10, below the bound molecule and every product on the surface that is given. No path to it is given, so the molecule may be held more firmly than these values and rates suggest."]}}}, "inhibitor_on_the_clean_surfaces": {"W(110)": {"cell": "1.13 nm², 64 atoms before the gas, 3×3 k-points and 510 eV", "doubts": ["Some of these results are doubtful; see the notes after them."], "whole_molecule": {"held_by": "1 bond between its N and the face's W", "shortest_distances_Å": {"its N to the face's W": 2.41}, "its_most_stretched_bond": "Si–N, by 6%", "bader_charge_of_the_bound_molecule_e": -0.13, "binding_energy_eV": {"r²SCAN+rVV10": -1.73, "rev-vdW-DF2": -1.41, "optB88-vdW": -1.49, "spread": "0.32 eV (18%)"}, "vibrations": "calculated", "desorption": {"log10_prefactor_per_second_at_250_C": 20.3, "log10_rate_constant_per_second": {"r²SCAN+rVV10": [-0.1, 3.9, 6.5], "rev-vdW-DF2": [3.7, 6.9, 9.1], "optB88-vdW": [2.8, 6.2, 8.4], "spread": [3.8, 3.0, 2.6]}}}, "fastest_reaction_by_r²SCAN+rVV10_at_250_C": {"equation": "SiMe₂(nBu)(NMe₂) → C₈H₂₀NSi* + H*, by C–H scission", "doubts": ["Some of these results are doubtful; see the notes after them."], "sort": "scission of one of its C–H bonds", "lengths_at_its_top_Å": {"C–H, parting": 1.39}, "bader_charge_of_the_gas's_atoms_at_its_end_e": -1.18, "reaction_energy_eV": {"r²SCAN+rVV10": -2.93, "rev-vdW-DF2": -2.44, "optB88-vdW": -2.37, "spread": "0.56 eV (19%)"}, "vibrations": "calculated", "log10_prefactor_per_second_at_250_C": 12.2, "notes_on_the_results": {"doubts": ["On its path the molecule comes near its periodic image, so the values include that contact.", "Its reaction energy is that of a lower form of the product, to which no way was calculated."]}}, "other_reactions": [{"equation": "SiMe₂(nBu)(NMe₂) → SiMe₂(nBu)* + NMe₂*", "doubts": ["Some of these results are doubtful; see the notes after them."], "r²SCAN+rVV10": {"reaction_energy_eV": -2.18}, "notes_on_the_results": {"doubts": ["At 250 °C its product mostly falls back.", "Another proposed path, which might be lower, came to nothing in DFT.", "On its path the molecule comes near its periodic image, so the values include that contact."]}}], "notes_on_the_results": {"doubts": ["The bound molecule comes within 2.4 Å of its periodic image, so its energy includes that contact."]}}, "Si₃N₄": {"cell": "2.33 nm², 210 atoms before the gas, 1×1 k-points and 510 eV", "whole_molecule": {"held_by": "1 hydrogen bond between its N and the face's H", "shortest_distances_Å": {"its N to the face's H": 2.16}, "bader_charge_of_the_bound_molecule_e": 0.0, "binding_energy_eV": {"r²SCAN+rVV10": -0.87, "rev-vdW-DF2": -0.75, "optB88-vdW": -1.04, "HSE06-D3(BJ)": -0.92, "ωB97M-V": -0.97, "spread": "0.29 eV (33%)"}, "vibrations": "calculated", "desorption": {"log10_prefactor_per_second_at_250_C": 19.2, "log10_rate_constant_per_second": {"r²SCAN+rVV10": [10.2, 12.0, 13.1], "rev-vdW-DF2": [11.6, "at once", "at once"], "optB88-vdW": [8.1, 10.2, 11.7], "HSE06-D3(BJ)": [9.5, 11.4, 12.6], "ωB97M-V": [9.0, 11.0, 12.3], "spread": [3.5, null, null]}}}, "fastest_reaction_by_r²SCAN+rVV10_at_250_C": {"equation": "N–H* + SiMe₂(nBu)(NMe₂) → N–SiMe₂(nBu)* + HNMe₂", "sort": "exchange of its NMe₂ with the face's N–H", "lengths_at_its_top_Å": {"N–H, parting": 1.76, "H–N, forming": 1.05, "Si–N, forming": 2.42}, "reaction_energy_with_the_by_product_in_the_gas_eV": {"r²SCAN+rVV10": -0.59, "rev-vdW-DF2": -0.54, "optB88-vdW": -0.73, "HSE06-D3(BJ)": -0.76, "ωB97M-V": -0.67, "spread": "0.22 eV (37%)"}, "desorption_barrier_of_the_by_product_eV": {"r²SCAN+rVV10": 0.45, "rev-vdW-DF2": 0.4, "optB88-vdW": 0.52, "HSE06-D3(BJ)": 0.48, "ωB97M-V": 0.46, "spread": "0.12 eV (27%)"}, "vibrations": "calculated", "log10_prefactor_per_second_at_250_C": 11.3}}}, "inhibitor_layers": {"W(110)": {"form": "a layer of SiC₈H₂₀N from SiMe₂(nBu)(NMe₂), held by C–W and N–W bonds (SiMe₂(nBu)(NMe₂) → SiC₈H₂₀N* + ½ H₂)", "molecules_in_the_cell": 3, "molecules_per_nm2": 2.0, "height_Å": 7.8, "bonds_to_the_face": {"C–W": {"for_each_molecule": 2.0, "mean_Å": 2.35}, "N–W": {"for_each_molecule": 1.0, "mean_Å": 2.41}}, "share_of_the_face_hidden_from_above": 0.92, "widest_opening_from_above_Å": 1.4, "widest_opening_with_one_missing_Å": 3.5, "energy_of_adding_the_first_eV": {"r²SCAN+rVV10": -1.93, "rev-vdW-DF2": -1.65, "optB88-vdW": -1.64, "spread": "0.29 eV (15%)"}, "loss_by_heat": {"equation": "C₈H₂₀NSi* → CH₂* + C₇H₁₈NSi*", "doubts": ["Only the scission of one of each molecule's Si–C bonds was searched. Its other bonds may part far sooner.", "Some of these results are doubtful; see the notes after them."], "reaction_energy_eV": {"rev-vdW-DF2": -0.82, "optB88-vdW": -0.72}, "vibrations": "calculated and estimated", "log10_rate_of_crossing_its_top_per_molecule_per_second": {"rev-vdW-DF2": [11.1, 11.4, 11.6], "optB88-vdW": [10.1, 10.6]}, "notes_on_the_results": {"doubts": ["By r²SCAN+rVV10 at 250 °C its product mostly falls back, so its rate of crossing is an upper limit on its decomposing by this path.", "In C₈H₂₀NSi* → CH₂* + C₇H₁₈NSi* nothing was followed to the gas. Its products lie where the path ended, which may be far above their lowest places. So the molecule may decompose nearly as fast as it crosses that top."]}}, "loss_by_H₂O": {"equation": "C₈H₂₀NSi* + H₂O → SiMe₂(nBu)(NMe₂) + OH*", "doubts": ["Some of these results are doubtful; see the notes after them."], "reaction_energy_with_the_by_product_in_the_gas_eV": {"rev-vdW-DF2": 0.17, "optB88-vdW": 0.27}, "vibrations": "calculated", "log10_rate_per_molecule_per_second": {"rev-vdW-DF2": [-4.4, -3.2, -2.4], "optB88-vdW": [-4.1, -2.2]}, "notes_on_the_results": {"doubts": ["A stretch of its way has no located saddle, and a higher one may lie there.", "The layer is crowded, in that its weakest molecule gains 1.0 eV less than a lone one in r²SCAN+rVV10. Any one molecule's loss can relieve that, so a fast loss may only thin the layer."]}}}, "Si₃N₄": {"no_layer": "No layer was built, since by r²SCAN+rVV10 the whole molecule leaves within a second even at 100 °C, and no reaction that was found would leave a lasting product within an hour at 1 kPa and up to 400 °C."}}, "precursor_on_a_full_layer": {"W(110)": {"note": "These take the layer as given, though r²SCAN+rVV10 doesn't show it to stay at 150 or 250 or 350 °C.", "cell": "1.48 nm², with 174 atoms in the slab and its layer, 2×2 k-points and a cutoff of 510 eV", "not_searched": ["The clean face's reaction HfCp(NMe₂)₃ → Hf(NMe₂)₃* + C₅H₅* wasn't searched here."], "whole_molecule": {"held_by": "no bond or hydrogen bond, going by distances", "shortest_distances_Å": {"its H to an inhibitor's H": 2.19}, "height_of_its_Hf_above_the_undisturbed_layer's_highest_heavy_atom_Å": 0.1, "bader_charge_of_the_bound_molecule_e": 0.02, "binding_energy_eV": {"r²SCAN+rVV10": -0.99, "rev-vdW-DF2": -0.83, "optB88-vdW": -1.23, "spread": "0.40 eV (40%)"}, "vibrations": "estimated", "desorption": {"log10_prefactor_per_second_at_250_C": 19.1, "log10_rate_constant_per_second": {"r²SCAN+rVV10": [8.6, 10.6, 12.0], "rev-vdW-DF2": [10.5, 12.2, "at once"], "optB88-vdW": [5.8, 8.4, 10.1], "spread": [4.7, 3.8, null]}}}, "fastest_reaction_by_r²SCAN+rVV10_at_250_C": {"equation": "HfCp(NMe₂)₃ → C₁₁H₂₂HfN₃* + H*, by C–H scission", "doubts": ["Some of these results are doubtful; see the notes after them."], "sort": "scission of one of its C–H bonds", "lengths_at_its_top_Å": {"C–H, parting": 1.83}, "reaction_energy_eV": {"r²SCAN+rVV10": -0.09, "rev-vdW-DF2": 0.15, "optB88-vdW": -0.19, "spread": "0.34 eV"}, "vibrations": "estimated", "log10_prefactor_per_second_at_250_C": 11.1, "notes_on_the_results": {"doubts": ["By r²SCAN+rVV10 at 250 °C its H could return within a second, so its rate holds only if that H is carried off.", "Its product has a HfC₁₁H₂₂N₃ with no bond to the face or the layer. Whether that would stay wasn't calculated."]}}}}, "precursor_on_a_layer_with_one_molecule_missing": {"W(110)": {"note": "These take the layer as given, though r²SCAN+rVV10 doesn't show it to stay at 150 or 250 or 350 °C.", "cell": "1.48 nm², with 144 atoms in the slab and its layer, 2×2 k-points and a cutoff of 510 eV", "doubts": ["Some of these results are doubtful; see the notes after them."], "not_searched": ["The clean face's reaction HfCp(NMe₂)₃ → Hf(NMe₂)₃* + C₅H₅* wasn't searched here."], "whole_molecule": {"held_by": "no bond or hydrogen bond, going by distances", "shortest_distances_Å": {"its H to the face's W": 3.07}, "height_of_its_Hf_above_the_undisturbed_layer's_highest_heavy_atom_Å": 1.4, "bader_charge_of_the_bound_molecule_e": -0.03, "binding_energy_eV": {"r²SCAN+rVV10": -0.98, "rev-vdW-DF2": -0.82, "optB88-vdW": -1.17, "spread": "0.35 eV (36%)"}, "vibrations": "estimated", "desorption": {"log10_prefactor_per_second_at_250_C": 19.1, "log10_rate_constant_per_second": {"r²SCAN+rVV10": [8.8, 10.8, 12.1], "rev-vdW-DF2": [10.7, 12.3, "at once"], "optB88-vdW": [6.4, 8.9, 10.5], "spread": [4.3, 3.4, null]}}}, "other_reactions": [{"doubts": ["Some of these results are doubtful; see the notes after them."], "r²SCAN+rVV10": {"reaction_energy_eV": -2.37}, "notes_on_the_results": {"doubts": ["Its top is a constrained structure, and no saddle.", "Its top is a structure with its reacting bonds held near the proposed lengths, since DFT's own scan from there met no smooth crest (a tenth of such scans rose by over 0.2 eV and then fell).", "Other bonds changed too, or an inhibitor was pushed up, and the energies include that."]}}, {"equation": "[C₈H₂₀NSi]* + HfCp(NMe₂)₃ → NMe₂* + [C₈H₂₀NSi]Hf(C₅H₅)(NMe₂)₂*, where the inhibitor's group is in square brackets", "r²SCAN+rVV10": {"reaction_energy_eV": -0.51}}], "notes_on_the_results": {"doubts": ["The whole precursor also has a lower state between the inhibitors. The rates don't wait in it, and so may be too high where it's cool."]}}}, "comparison": {"about": "These are calculated steps on ideal slabs, and no forecast of whether or where a film grows, even where the methods agree. A rule that we built on such steps called 22 of 50 published cases of selective deposition rightly (44%), where always saying “no selectivity” gets 25. What follows comes from the same states as the rates above. The precursor's uptake is how often an empty site gains it for at least a second. Where the bound molecule stays that long, every collision is assumed to count, less any that a calculated saddle before that state turns back. Otherwise it's the collisions times the chance of its likeliest reaction that leaves its central atom there. It has a range where a product can fall back or carry that atom off, or where the whole molecule, if it ignored its neighbours, would fill most sites but leaves within a second, as the further step that uses that state up takes a second or no time. Where r²SCAN+rVV10 has a by-product leave within that second, its calculated exit is the further step, and gives no range. By our own criterion the inhibitor stays where a lone molecule takes the layer's form within 100 s at 100 Pa, and then can't return to the gas within a second. A form that loses an H to a metal, or an acidic one to a bare metallic nitride's N or a metal's adsorbed O (whose hop to the metal is assumed), stays instead unless it's over 0.2 eV uphill in free energy, with that H adsorbed or gone as H₂ at 0.1 Pa, and always where we lack the H's energy. The layer is then taken to be complete, unless heat removes one of its molecules, or takes one over the top of a scission on a metal (other than a β hydrogen's), within a second, which may only thin it, and the precursor then has no rate. Nor has it where a form that wouldn't last crosses such a top, or loses one of two fragments other than H, sooner than it returns to the gas. Otherwise, where no form stays the surface is taken to be clean, though a few molecules may still break there, and where only another form does, whose layer wasn't calculated, the precursor has no rate. A layer is full by our own cut-off on what a further molecule gains, and a missing molecule's site is as it was before the inhibitor came. Further bonds, cross-links and reactions of a molecule's leftover ligands are left out, and only a few sorts of loss were searched. A form that has given off a by-product is assumed not to return, though on a hydroxylated oxide it might, by taking a neighbouring OH's proton.", "the_inhibitor's_fate": {"W(110)": {"note": "These leave out a possible way of decomposing, which wasn't searched.", "r²SCAN+rVV10": ["thins or decomposes", "thins or decomposes", "thins or decomposes"], "rev-vdW-DF2": ["thins or decomposes", "thins or decomposes", "thins or decomposes"], "optB88-vdW": ["thins or decomposes", "thins or decomposes", "thins or decomposes"]}, "Si₃N₄": {"r²SCAN+rVV10": ["reacts too slowly to stay", "reacts too slowly to stay", "reacts too slowly to stay"], "rev-vdW-DF2": ["reacts too slowly to stay", "reacts too slowly to stay", "reacts too slowly to stay"], "optB88-vdW": ["reacts too slowly to stay", "reacts too slowly to stay", "reacts too slowly to stay"], "HSE06-D3(BJ)": ["reacts too slowly to stay", "reacts too slowly to stay", "reacts too slowly to stay"], "ωB97M-V": ["reacts too slowly to stay", "reacts too slowly to stay", "reacts too slowly to stay"]}}, "log10_of_the_precursor's_uptake_on_W(110)_over_that_on_Si₃N₄": {"without the inhibitor": {"r²SCAN+rVV10": [2.6, 3.7, 4.4], "rev-vdW-DF2": [4.7, 5.4, 5.8], "optB88-vdW": [1.1, 2.4, 3.3], "spread": [3.6, 3.0, 2.5]}}, "at_250_C": {"without the inhibitor": "By r²SCAN+rVV10, on W(110) the precursor binds by 4.5 eV and stays, and is assumed to be taken up at every collision, which is an upper limit, as any barrier on its way in is left out. On W(110) its bound state already has a bond far longer than in the gas, and so is partly reacted. On Si₃N₄ the precursor is taken up by reacting (N–H* + HfCp(NMe₂)₃ → N–Hf(C₅H₅)(NMe₂)₂* + HNMe₂), at about 10^0 s⁻¹. On Si₃N₄ a reaction whose path wasn't found could be faster. Its calculated uptake is at least tenfold faster on W(110) by all 3 methods. It's over 1 s⁻¹ on both by r²SCAN+rVV10 and optB88-vdW."}}, "run_times": {"about": "Measured hours of all the calculations that this pair draws on, most of which other records share. A card is a GPU.", "programs": ["dft", "dft", "PET-MAD-S 1.6.0", "dft-python", "simple-dftd3 1.7"], "r²SCAN+rVV10": {"core_hours": 2592.33, "card_hours": 0.26}, "rev-vdW-DF2": {"core_hours": 201.96}, "optB88-vdW": {"core_hours": 212.39}, "HSE06-D3(BJ)": {"core_hours": 14.15, "card_hours": 0.06}, "ωB97M-V": {"core_hours": 81.65, "card_hours": 0.11}, "searches, and other runs": {"core_hours": 562.58, "card_hours": 0.22}}}